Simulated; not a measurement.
{"formula": "AgAuAl", "space_group": "P-6m2", "property": "electric field gradients and quadrupole couplings", "method": {"name": "r²SCAN", "program": "dft", "known_error": "These runs use's own PAW data, which differ from the ground state's."}, "notes": ["The gradients are for atoms at rest. Vzz is the tensor's principal value of largest size. A coupling is the size of eQVzz/h, for the isotope's tabulated quadrupole moment Q (Stone, IAEA, INDC(NDS)-0833, 2021).", "Spin–orbit coupling is left out, which can move the gradients at and beside Au. In our tests it moved some heavy elements' by next to nothing, and Bi's in Bi₂Se₃ by over half."], "caution": "Some of these results are doubtful; see the notes after them.", "values": {"sites": {"Ag": {"Vzz_1e21_V_per_m2": -0.67, "asymmetry": 0.0}, "Au": {"Vzz_1e21_V_per_m2": 4.24, "asymmetry": 0.0, "Vzz_axis": "along c", "isotope": "197Au", "quadrupole_coupling_size_MHz": 56.1, "highest_NQR_line_MHz": 28.0}, "Al": {"Vzz_1e21_V_per_m2": 2.28, "asymmetry": 0.0, "isotope": "27Al", "quadrupole_coupling_size_MHz": 8.09, "highest_NQR_line_MHz": 2.43}}}, "structure": {"cell": {"a": 4.458, "c": 2.935}, "sites": [["Ag", "1a", 0, 0, 0], ["Au", "1d", "1/3", "2/3", 0.5], ["Al", "1f", "2/3", "1/3", 0.5]], "relaxed_in": "r²SCAN", "starting_structure": "a calculated one from the Alexandria database"}, "ground_state": {"method": "r²SCAN", "program": "dft", "energy_above_hull_meV_per_atom": 110, "magnetic_order": "none"}, "notes_on_the_results": {"notes": ["By Löwdin's projections in the DFT code, Au's d orbitals hold 9.67 electrons, and dxy + dx²−y² − (dxz + dyz)/2 − dz² is −0.08, with z along the axis of Vzz. These counts move charge from anions to cations, so they compare only between sites with like neighbours, and to about 0.03 electron. A positive imbalance makes Vzz more positive, but uneven p orbitals, which aren't counted, often outweigh it.", "The gradient at Au is less sure than the known error says. Those of linear gold(I) were 11 to 38% too small, and those of square-planar gold(III) up to 1.9 mm/s off, most of all where the measured one is near zero.", "At Ag and Al, a coarser mesh of k-points may change the gradient by up to a quarter, or by 0.04 × 10²¹ V/m² where it is small."]}, "run_times": {"this_property": ["r²SCAN single point with electric field gradients (3 atoms, 23,750 k-points): 96 s on 4 vCPUs (Intel Xeon).", "r²SCAN single point with electric field gradients on a coarser k-mesh as a check (3 atoms, 9,072 k-points): 34 s on 4 vCPUs (Intel Xeon).", "r²SCAN single point (3 atoms, 4,950 k-points): 25 s on 4 vCPUs (Intel Xeon).", "Together these used 10 vCPU-minutes."]}}